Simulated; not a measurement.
{"formula": "BaTe", "space_group": "Fm-3m", "property": "band gap under pressure", "method": {"name": "r²SCAN+rVV10, from cells of slightly less and more volume with the shape and atoms relaxed, at 0 K", "program": "dft", "known_error": "In our tests of r²SCAN on nine mostly stiff crystals without moments, the gap's dE/d ln V was on average 1.0 eV from the measured one and its dE/dP 7 meV per GPa, though a soft crystal's error per GPa can be many times that."}, "notes": ["The slopes leave out spin–orbit coupling, which can change them.", "The remaining notes are on the crystal's structure and ground state.", "The gap in r²SCAN+rVV10 is typically 20 to 30% too narrow, by our tests.", "With spin–orbit coupling a gap in r²SCAN+rVV10 is usually too narrow, so it needn't be nearer the real one than the gap without."], "structure": {"cell": {"a": 7.016}, "sites": [["Ba", "4a", 0, 0, 0], ["Te", "4b", 0.5, 0.5, 0.5]], "relaxed_in": "r²SCAN+rVV10", "starting_structure": "a measured one from the Crystallography Open Database"}, "values": {"gap_slope_with_pressure_meV_per_GPa": -60.0, "gap_slope_with_log_volume_eV": 1.94, "least_direct_gap_slope_with_log_volume_eV": 2.03, "hydrostatic_bulk_modulus_GPa": 32.4}, "measured": ["The measured bulk modulus is 29.4 GPa (quoted by Bouhemadou et al., 2006).", "Crystals usually soften as they warm, so a modulus that is measured at room temperature tends to lie below the true one at 0 K.", "Measured: bulk modulus 34.1 GPa (298 K, isothermal).", "Measured: bulk modulus 30.5 GPa (NaCl type, mean cation polyhedral modulus, equals crystal's by symmetry)."], "ground_state": {"method": "r²SCAN+rVV10", "program": "dft", "energy_above_hull_meV_per_atom": 0, "band_gap_eV": 1.91, "band_gap_with_spin_orbit_eV": 1.65, "magnetic_order": "none"}, "notes_on_the_results": {"notes": ["With 2% less and more volume (steps of 0.02 in ln V), and the shape and atoms relaxed, the pressure changes by +0.68 and −0.62 GPa, which is a bulk modulus of 32.4 GPa.", "The r²SCAN+rVV10 gap changes by −40 meV when squeezed and by +38 meV when stretched, so dE/d ln V is 1.94 eV and dE/dP is −60.0 meV per GPa.", "The least direct gap changes by −42 meV when squeezed and by +39 meV when stretched, so its dE/d ln V is 2.03 eV and its dE/dP is −62.5 meV per GPa."]}, "run_times": {"this_property": ["r²SCAN+rVV10 relaxation in a fixed cell, 3 runs (2 atoms, 432 k-points, 1 step): 3 s each on 4 vCPUs (AMD EPYC), summing to 9 s.", "r²SCAN+rVV10 single point with band energies, 3 runs (2 atoms, 5×5×5 k-mesh, bands at 20 k-points): 2 s each on 4 vCPUs (AMD EPYC), summing to 6 s.", "Together these used 60 vCPU-seconds."]}}